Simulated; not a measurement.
{"formula": "Ag5PSe4Cl2", "space_group": "Amm2", "property": "orbital make-up of the electronic states", "method": {"name": "r²SCAN, with Löwdin's projections of the states", "program": "our DFT code", "known_error": "In our tests on 61 crystals, our DFT code and VASP agreed within 0.05 eV on a centre and 1 point on a share nine times in ten, but another choice of orbitals often changes a share by 10 to 60% of itself, and typically moves a centre by 0.1 eV, or by 0.3 for an early metal's d and 0.7 for a metal's p."}, "notes": ["Our DFT code projects the states on free atoms' orbitals, made orthogonal by Löwdin's method, and our own script averages over energy, so counts and shares are approximate.", "A shell's centre is the mean energy of the middle 80% of its filled states, over all its element's atoms, and its marks are the means around their 10% and 90% points. Its count includes its share of the bonds, so a formally empty shell has one too.", "Energies are from the valence-band top, and states are counted down to −12 eV, or −17 for P 3p, Se 4p and Cl 3p. A shell may have gaps between its marks, so its centre is a mean and needn't be a level. Weight in a distant band can pull a mark far out, and the centre too.", "The shares of the highest filled and the lowest empty state are means over any states that are degenerate with them. Those within 0.3 eV can differ, since a flatter band nearby can outweigh that state.", "These states are calculated without spin–orbit coupling, which would split Se 4p.", "The remaining notes are on the crystal's structure and ground state.", "r²SCAN puts Cu's and Ag's filled d levels too high, so such a compound's gap is typically 0.6 to 1.1 eV too narrow, and can close."], "caution": "Some of these results are doubtful; see the notes after them.", "values": {"filled_shells": {"Ag 4d": {"electrons_per_atom": 9.9, "centre_eV": -3.0, "lower_mark_eV": -4.3, "upper_mark_eV": -1.5}, "P 3p": {"electrons_per_atom": 3.0, "centre_eV": null, "lower_mark_eV": null, "upper_mark_eV": -2.5}, "Se 4p": {"electrons_per_atom": 4.6, "centre_eV": -2.9, "lower_mark_eV": -6.0, "upper_mark_eV": -0.4}, "Cl 3p": {"electrons_per_atom": 5.6, "centre_eV": -3.28, "lower_mark_eV": -4.7, "upper_mark_eV": -1.1}}, "shares_within_0.3_eV_of_the_valence_band_top_percent": {"Se 4p": 62, "Ag 4d": 27, "Cl 3p": 7, "the rest": 3}, "shares_within_0.3_eV_of_the_conduction_band_bottom_percent": {"Se 4p": 28, "Ag 4d": 4, "Cl 3p": 2, "the rest": 66}, "shares_of_the_highest_filled_state_percent": {"Se 4p": 69, "Ag 4d": 26, "Cl 3p": 3, "the rest": 2}, "shares_of_the_lowest_empty_state_percent": {"Se 4p": 21, "Ag 4d": 4, "Cl 3p": 1, "the rest": 74}}, "structure": {"cell": {"a": 7.696, "b": 11.713, "c": 6.28}, "sites": [["Ag", "2a", 0, 0, 0], ["Ag", "8f", 0.2696, 0.2001, 0.4756], ["P", "2b", 0.5, 0, 0.0769], ["Se", "4c", 0.2603, 0, 0.276], ["Se", "4e", 0.5, 0.1508, 0.8556], ["Cl", "4d", 0, 0.1704, 0.7248]], "relaxed_in": "r²SCAN", "starting_structure": "a calculated one, made by putting other elements into a structure from the Materials Project or the Crystallography Open Database and relaxing it with the learned potential PET-OMat"}, "ground_state": {"method": "r²SCAN", "program": "our DFT code", "energy_above_hull_meV_per_atom": 0, "magnetic_order": "none"}, "notes_on_the_results": {"notes": ["Part of P 3p lies far down, among the s bands, which pull its lower mark down to −13.4 eV, and can pull its centre too, which comes out at −6.62 eV, so neither is given as a value.", "The rest of the states lies in shells that aren't named, such as most elements' outer s, or in no orbital, as between the atoms. At the conduction-band bottom it is so large that the named shells are a poor description. Most metals' empty p shells aren't projected on, so their neighbours' counts and shares take in part of that weight."]}, "run_times": {"this_property": ["Our DFT code, r²SCAN single point with density of states (12 atoms, 100 k-points, 800-point k-mesh for the density of states): 79 s on 16 vCPUs (Intel Xeon)."]}}